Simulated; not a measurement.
{"formula": "Ag3P11", "space_group": "Cm", "property": "surface energy and band edges", "of": {"face": "(1 1 -1)", "terminations": ["half a plane of Ag, with AgP at 1.05 Å beneath it as cut", "half a plane of Ag, with P at 0.45 Å beneath it as cut"]}, "method": {"name": "r²SCAN on a slab, with HSE06 for the band edges that are marked so", "program": "dft", "known_error": "In our tests on ten faces, ionisation energies were on average 0.4 eV off in HSE06 and 0.8 in r²SCAN, and up to 1.1 and 1.7 too low (MgO), and seven faces' affinities 0.3 and 0.4 eV off on average, and up to 0.9 and 1.2; the surface energy is untested."}, "notes": ["The band edges given are the crystal's own.", "Broken P–P bonds may be left dangling, and a face that rebonds can have a far lower energy and other band edges.", "The surface stress is rough: in our test on one face of a metal, it went from 0.8 to 1.9 N/m with the mesh and the thickness.", "The cut leaves half of one plane on each side, and a face that ends in a whole plane can have very different values.", "The cut breaks 6.9 Ag–P (2.50 to 2.61 Å) and 1.7 P–P (2.25 Å) bonds per nm², for the two new faces together.", "The slab's two sides differ, so its energy and stress are their means, and any pair of numbers is in the order of the terminations.", "The slab is bare and stoichiometric. A learned potential (PET-OMat) chose its cut and starting positions, from which r²SCAN relaxed it, with its middle held. A reconstruction may have been missed."], "caution": "Some of these results are doubtful; see the notes after them.", "values": {"mean_surface_energy_J_per_m2": 0.49, "ionisation_energy_eV": [4.89, 4.8], "electron_affinity_eV": [3.92, 3.84], "ionisation_energy_hse06_eV": [5.14, 5.02], "electron_affinity_hse06_eV": [3.7, 3.58], "work_function_eV": [4.96, 4.87], "mean_tensile_surface_stress_averaged_over_directions_N_per_m": 0.3, "outer_atoms_move_out_from_slab_middle_A": [{"Ag": -0.49}, {"Ag": -0.58}]}, "structure": {"cell": {"a": 13.049, "b": 7.587, "c": 6.637, "beta": 118.92}, "sites": [["Ag", "2a", 0, 0, 0], ["Ag", "2a", 0.2921, 0, 0.0269], ["Ag", "2a", 0.589, 0, 0.7982], ["P", "2a", 0.0832, 0, 0.7245], ["P", "2a", 0.4917, 0, 0.0485], ["P", "2a", 0.8104, 0, 0.0399], ["P", "4b", 0.0209, 0.2443, 0.5272], ["P", "4b", 0.0802, 0.2713, 0.2622], ["P", "4b", 0.2627, 0.3507, 0.498], ["P", "4b", 0.3333, 0.2775, 0.2676]], "relaxed_in": "r²SCAN", "starting_structure": "a measured one from the Crystallography Open Database", "slab": {"atoms": 140, "thickness_A": 25.0, "surface_cell": {"a": 7.69, "b": 15.09, "gamma": 97.2}}}, "ground_state": {"method": "r²SCAN", "program": "dft", "energy_above_hull_meV_per_atom": 0, "magnetic_order": "none"}, "notes_on_the_results": {"notes": ["Relaxing moves Ag atoms by up to 1.0 Å, so the values are of a face that has rearranged, and may no longer end as it was cut.", "The slab has no gap, because its faces have states of their own or charge passes between them. Moments or a larger reconstruction could open a gap and lower the energy.", "HSE06 was run on a mesh that is coarse for a slab with no gap, so its band edges are less sure.", "Another cut of this face, which the learned potential puts about as low or lower, wasn't calculated to the end or failed a check.", "The remaining notes are on the crystal's structure and ground state.", "At its size, the gap in r²SCAN is typically 20 to 40% too narrow, by our tests, and can be under half the real one."]}, "run_times": {"this_property": ["The learned potential PET-OMat, first guess at the structure, which DFT may not use (14 atoms): 11 s on 4 vCPUs (AMD EPYC).", "The learned potential PET-OMat, screening and relaxations of candidate slabs, 4 runs (at most 128 atoms): from 66 s (1 face) to 8.0 min (13 faces) on 16 vCPUs, summing to 12 min.", "r²SCAN single point, 33 runs: from 13 s (28 atoms, 12 k-points, cell with vacuum) to 10 min (140 atoms, 32 k-points, cell with vacuum) on 16 vCPUs, summing to 79 min.", "r²SCAN single point, 6 runs: from 19 s (14 atoms, 96 k-points) to 37 s (28 atoms, 9 k-points, cell with vacuum) on 4 vCPUs (AMD EPYC), summing to 3.0 min.", "r²SCAN relaxation in a fixed cell, 11 runs (cell with vacuum): from 26 s (28 atoms, 9 k-points, 7 steps) to 12 min (140 atoms, 15 k-points, 7 steps) on 16 vCPUs (AMD EPYC), summing to 25 min.", "HSE06 single point with band energies (14 atoms, 48 k-points, bands at 2 k-points): 40 s on 16 vCPUs (AMD EPYC).", "r²SCAN single point with band energies, 2 runs (14 atoms, bands at 1 k-point): 8 s (48 k-points) and 16 s (75 k-points) on 4 vCPUs (AMD EPYC).", "r²SCAN single point with band energies (42 atoms, 16 k-points, bands at 13 k-points, cell with vacuum): 39 s on 16 vCPUs (AMD EPYC).", "HSE06 single point (84 atoms, 6 k-points, cell with vacuum): 85 min on 32 vCPUs (AMD EPYC).", "HSE06 single point, 3 runs (28 atoms, cell with vacuum): from 4.7 min (9 k-points) to 13 min (12 k-points) on 16 vCPUs (AMD EPYC), summing to 24 min.", "Together these used 83 vCPU-hours.", "These runs were for 8 cuts of its faces together."]}}